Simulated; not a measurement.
{"formula": "NiSi", "space_group": "Pnma", "property": "the elastic constants, and the bulk, shear and Young's moduli", "method": {"name": "small strains, starting from the crystal as relaxed in rev-vdW-DF2", "program": "VASP 6.6.1", "run_in": "rev-vdW-DF2", "as_run": ["VASP strained the relaxed crystal, in rev-vdW-DF2."], "in_general": "The cell is strained slightly along each independent direction, its atoms are relaxed, and the elastic constants are read from the stresses, in the ground state's own method and magnetic order. The moduli are Hill's means for a dense polycrystal at 0 K. They say how a perfect crystal gives at first, and nothing of when it yields or breaks. Our DFT code, VASP or ABINIT gives the forces and stresses, and our own scripts fit the constants to them. Outside our DFT code they also relax the atoms, and they correct VASP's stress for its cutoff."}, "notes": ["VASP strained the relaxed crystal, in rev-vdW-DF2."], "caution": "Some of these results are doubtful; see the notes after them.", "values": {"bulk_modulus_in_GPa": 169, "shear_modulus_in_GPa": 82, "Young's_modulus_in_GPa": 212}, "structure": {"cell": {"a": 5.168, "b": 3.356, "c": 5.592}, "sites": [["Ni", "4c", 0.0079, 0.25, 0.1886], ["Si", "4c", 0.1804, 0.25, 0.5843]], "relaxed_in": "rev-vdW-DF2", "starting_structure": "a measured one from the Crystallography Open Database"}, "notes_on_the_results": {"notes": ["Elastic constants in GPa (atoms relaxed under strains of about 2%, x along a and y in the plane of a and b): C₁₁ = 270, C₁₂ = 163, C₁₃ = 96.3, C₂₂ = 221, C₂₃ = 143, C₃₃ = 233, C₄₄ = 107, C₅₅ = 131, C₆₆ = 128.", "A polycrystal, by Hill's mean: bulk modulus 169 GPa, shear modulus 82.3 GPa, Young's modulus 212 GPa, Poisson's ratio 0.29. The crystal is so anisotropic that the mean is only a rough guide, since Reuss's and Voigt's bounds put the shear modulus between 69.8 and 94.8 GPa."]}, "run_times": {"this_calculation": ["The learned potential PET-OMat, finite-difference Hessian to precondition DFT's relaxation, 6 runs (8 atoms): 10 to 11 s each on 4 vCPUs (AMD EPYC), summing to 62 s.", "VASP, rev-vdW-DF2 relaxation in a fixed cell for the elastic constants, 6 runs (8 atoms, 3,120 k-points): from 36 min (3 steps) to 49 min (5 steps) on 16 vCPUs, summing to 4.0 h.", "Together these used 65 vCPU-hours."]}}